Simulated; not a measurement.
{"material": "amorphous SiO₂/largely crystalline HfO₂ with an oxide layer of 75% Pb and 25% Ta", "family": "dipole layers between amorphous silica and largely crystalline hafnia", "design": {"dopant": "Pb", "codopant": "Ta", "share": 25}, "added_cations_1e14_per_cm2": {"Pb": 5.44, "Ta": 1.81}, "method": "Learned potentials made this structure. NEP89 quenched the two films, and PET-MAD relaxed them, and then, with every mass set to 25 u, melted the middle of the stack at 5000 K, held it at 3200 K for 4.5 ps, cooled it to 1400 K in 9 ps and then to 100 K, and relaxed it. r²SCAN at 500 eV (PAW, Γ point, dipole correction) then relaxed it for up to 12 steps, towards 0.12 eV/Å. Atoms tagged 0 stayed where the potentials put them, and those tagged 2 moved as one body. The undoped stacks' and crystalline oxides' values were calculated beforehand in the DFT code, with the same PAW files. A threshold shift is the vacuum step of a blank, which is the same stack with a layer of HfO₂, less this stack's.", "check_against_measurements": "This method missed its check: for six elements, differences between mean shifts were 0.32 V off, where 0.25 was allowed and predicting no change gives 0.44. That supports a large change's direction, and not its size. The other quantities are unchecked. No measured shift was compared for Pb.", "limits": "There is no silicon channel, gate metal or fixed charge, and the layer was put at the interface by hand. The potentials have no explicit long-range electrostatics. PET-MAD's energies favour large dipoles more than r²SCAN's do, so it probably exaggerates differences between layers. The slab's free faces can set its gap. The melt's height is fixed by an assumed volume for each oxide, which the added thickness mostly repeats.", "note": "This is one small glass. Its step scatters from glass to glass by 0.6 to 1.2 V, depending on the layer, so only the mean of many is a prediction. A state's shares are as the DFT code divides it among the atoms, and another division would give other shares.", "zero_of_the_shifts": "The blank only adds HfO₂ to HfO₂, which should shift nothing, yet its vacuum step lies 0.26 ± 0.05 V from that of the stack with no layer, for an unknown cause. So the zero of these shifts is unsure by about that much, and those from the blank were mostly more negative than the measured ones.", "threshold_shift_of_all_cells_V": {"mean": -0.718, "standard_error": 0.073, "cells": 128, "mean_from_the_stack_with_no_layer": -0.453}, "r2SCAN": {"vacuum_step_hafnia_less_silica_eV": -0.497, "slab_gap_eV": 3.842, "highest_filled_state_shares": {"Si": 0.0, "O": 0.72, "Hf": 0.03, "Pb": 0.25, "Ta": 0.01}, "lowest_empty_state_shares": {"Si": 0.01, "O": 0.38, "Hf": 0.02, "Pb": 0.52, "Ta": 0.07}, "threshold_shift_V": -0.75, "largest_force_left_eV_per_angstrom": 0.11, "dopants": {"Pb": {"effective_coordination_number": 2.98, "oxygen_bond_angstrom": 2.293, "share_of_its_oxygens_on_Si": 0.2, "share_of_its_oxygens_on_Hf": 0.53}, "Ta": {"effective_coordination_number": 4.59, "oxygen_bond_angstrom": 1.909, "share_of_its_oxygens_on_Si": 0.0, "share_of_its_oxygens_on_Hf": 0.6}}, "Si_O_Si_bridges": 47, "oxygens_on_one_Si": 2, "O_O_bonds": 0}, "structure_from_the_learned_potentials": {"cell_angstrom": [10.5, 10.5, 30.0], "elements": "Si O O O O O O Si O Si O O Si O Si Si O O O O O O O Si O Si Si Si O Si O O Si O Si O O O Si Si O O O O O O Si Si O O O O O O Si Si O O O O O Si Si O O O O Si O Si O Si Hf O O Hf O O Hf Hf Hf O O Hf O O Hf O O O O O O Hf Hf O O Hf O O O O O O O O Hf O O Hf O O Hf Hf O O Hf O O O O O O Hf O Hf O O O Hf O O O Hf Hf Hf Hf O O O O O Hf Hf Pb O Pb Pb O Pb O O O Pb O Ta O O Pb O O O Ta", "tags": "1110101010101110100110010101011000111110100101100001110011010011010000012111122211122211212122121112111211122212212212112221211112122121212122221111111111111111111", "positions_angstrom": [[8.437, 3.594, 11.858], [2.667, 10.186, 11.531], [0.808, 5.83, 13.583], [4.388, 4.452, 6.283], [2.009, 7.502, 11.816], [7.135, 4.186, 6.216], [1.973, 2.199, 11.995], [8.097, 5.47, 6.592], [7.288, 2.485, 12.262], [2.338, 1.19, 6.028], [6.381, 1.377, 10.037], [5.652, 2.505, 7.661], [5.724, 7.423, 9.818], [7.157, 6.661, 9.961], [9.679, 6.007, 13.261], [0.326, 8.301, 8.653], [8.03, 8.668, 11.965], [5.387, 7.601, 8.261], [7.51, 8.94, 7.194], [6.497, 0.065, 12.443], [3.485, 5.899, 12.995], [2.685, 3.723, 7.996], [7.8, 0.941, 7.785], [0.963, 3.227, 11.198], [9.202, 10.196, 5.639], [6.172, 1.462, 11.642], [0.176, 9.542, 5.97], [1.968, 5.99, 12.417], [9.549, 5.746, 5.891], [3.136, 1.255, 11.342], [9.697, 6.716, 11.788], [5.148, 8.707, 5.999], [6.307, 1.23, 8.432], [0.181, 9.492, 7.584], [1.645, 8.948, 11.194], [6.089, 5.596, 13.097], [9.518, 8.217, 9.633], [4.736, 6.579, 10.805], [7.371, 5.199, 9.313], [5.132, 10.328, 6.255], [9.923, 2.947, 11.633], [1.743, 5.409, 6.055], [5.978, 4.854, 8.497], [1.55, 4.746, 11.412], [0.517, 6.892, 7.862], [3.323, 1.669, 9.778], [4.944, 6.482, 12.46], [0.481, 6.482, 6.288], [0.49, 7.967, 5.503], [2.345, 2.781, 5.57], [3.814, 0.568, 5.71], [5.918, 8.917, 10.438], [1.594, 8.712, 9.589], [8.784, 4.631, 13.063], [2.765, 4.144, 6.425], [6.256, 7.944, 6.93], [7.868, 4.203, 10.472], [5.414, 8.065, 12.825], [8.501, 5.274, 8.167], [4.586, 1.641, 11.993], [6.557, 0.323, 5.593], [7.849, 10.387, 6.523], [6.428, 9.001, 11.977], [0.115, 9.241, 11.736], [1.267, 0.123, 5.398], [0.996, 2.778, 9.642], [5.297, 0.058, 7.881], [2.272, 2.344, 8.741], [1.971, 1.234, 7.611], [5.749, 4.013, 7.107], [7.004, 6.656, 6.312], [9.409, 8.212, 11.253], [9.913, 2.226, 24.167], [4.544, 0.518, 20.557], [7.1, 3.912, 20.928], [0.659, 5.659, 20.48], [9.876, 3.952, 20.628], [3.515, 3.975, 24.593], [2.073, 7.474, 23.072], [4.664, 5.723, 24.16], [3.1, 3.933, 19.062], [7.073, 5.582, 18.964], [3.931, 9.192, 18.996], [9.911, 5.726, 24.175], [5.913, 5.724, 22.575], [5.955, 0.473, 24.541], [0.479, 2.214, 20.475], [1.88, 3.998, 20.901], [8.763, 7.477, 24.602], [7.049, 2.279, 18.85], [8.767, 0.482, 24.601], [1.893, 0.482, 20.922], [8.764, 3.974, 24.597], [4.662, 9.221, 24.165], [0.599, 9.372, 20.482], [0.663, 9.219, 22.59], [9.349, 8.913, 19.579], [8.388, 4.018, 19.258], [9.539, 2.109, 18.887], [0.706, 3.977, 24.54], [7.06, 7.448, 20.896], [8.726, 0.236, 17.339], [1.804, 2.268, 19.006], [3.191, 9.222, 22.778], [9.618, 6.031, 19.222], [1.327, 9.837, 18.7], [3.605, 7.271, 18.371], [8.442, 2.227, 22.778], [0.707, 0.476, 24.54], [7.328, 7.476, 23.068], [5.682, 0.261, 17.068], [3.515, 7.474, 24.592], [9.914, 9.225, 24.177], [5.651, 5.616, 20.42], [8.441, 9.228, 22.791], [3.187, 5.724, 22.776], [8.39, 0.32, 19.378], [0.67, 2.225, 22.584], [4.521, 7.318, 20.418], [7.055, 0.5, 20.923], [0.661, 5.729, 22.588], [3.194, 2.223, 22.783], [5.956, 3.981, 24.54], [5.683, 2.208, 20.431], [3.516, 0.472, 24.596], [5.45, 9.176, 20.478], [7.865, 1.904, 15.461], [6.888, 9.188, 15.064], [4.537, 3.911, 20.659], [7.329, 0.477, 23.073], [1.422, 7.528, 20.901], [8.44, 5.727, 22.787], [5.955, 7.47, 24.536], [8.107, 7.387, 19.08], [7.326, 3.977, 23.068], [3.06, 0.564, 18.96], [4.662, 2.224, 24.172], [9.834, 0.528, 20.791], [5.916, 2.23, 22.59], [2.801, 0.585, 16.898], [0.705, 7.476, 24.55], [5.916, 9.22, 22.583], [2.077, 3.974, 23.067], [2.078, 0.473, 23.069], [2.455, 2.327, 15.555], [5.028, 7.784, 16.98], [5.764, 2.378, 16.83], [7.076, 5.976, 15.15], [2.171, 7.543, 16.992], [8.435, 10.495, 14.31], [7.858, 7.744, 17.162], [4.354, 2.27, 18.718], [9.001, 6.797, 14.452], [0.965, 5.621, 16.753], [1.936, 5.724, 18.931], [6.389, 9.051, 16.86], [8.772, 3.92, 17.229], [6.816, 9.245, 18.95], [1.167, 9.53, 16.541], [4.487, 5.454, 18.636], [0.246, 1.979, 15.894], [2.58, 3.999, 17.004], [9.174, 2.086, 16.812]]}, "structure_after_r2SCAN": {"cell_angstrom": [10.5, 10.5, 30.0], "elements": "Si O O O O O O Si O Si O O Si O Si Si O O O O O O O Si O Si Si Si O Si O O Si O Si O O O Si Si O O O O O O Si Si O O O O O O Si Si O O O O O Si Si O O O O Si O Si O Si Hf O O Hf O O Hf Hf Hf O O Hf O O Hf O O O O O O Hf Hf O O Hf O O O O O O O O Hf O O Hf O O Hf Hf O O Hf O O O O O O Hf O Hf O O O Hf O O O Hf Hf Hf Hf O O O O O Hf Hf Pb O Pb Pb O Pb O O O Pb O Ta O O Pb O O O Ta", "tags": "1110101010101110100110010101011000111110100101100001110011010011010000012111122211122211212122121112111211122212212212112221211112122121212122221111111111111111111", "positions_angstrom": [[8.426, 3.593, 11.852], [2.667, 10.181, 11.521], [0.807, 5.793, 13.542], [4.388, 4.452, 6.283], [2.004, 7.492, 11.809], [7.135, 4.186, 6.216], [1.955, 2.19, 11.97], [8.097, 5.47, 6.592], [7.276, 2.488, 12.246], [2.338, 1.19, 6.028], [6.374, 1.383, 10.03], [5.652, 2.505, 7.661], [5.723, 7.423, 9.818], [7.158, 6.664, 9.953], [9.676, 6.002, 13.24], [0.326, 8.301, 8.653], [8.026, 8.666, 11.966], [5.387, 7.601, 8.261], [7.51, 8.94, 7.194], [6.482, 0.064, 12.409], [3.486, 5.872, 12.962], [2.685, 3.723, 7.996], [7.8, 0.941, 7.785], [0.947, 3.22, 11.174], [9.202, 10.196, 5.639], [6.162, 1.463, 11.636], [0.176, 9.542, 5.97], [1.974, 5.969, 12.385], [9.549, 5.746, 5.891], [3.131, 1.252, 11.334], [9.693, 6.716, 11.773], [5.148, 8.707, 5.999], [6.307, 1.23, 8.432], [0.181, 9.492, 7.584], [1.645, 8.939, 11.19], [6.107, 5.587, 13.054], [9.519, 8.228, 9.63], [4.729, 6.568, 10.779], [7.37, 5.201, 9.315], [5.132, 10.328, 6.255], [9.911, 2.946, 11.613], [1.743, 5.409, 6.055], [5.978, 4.854, 8.497], [1.549, 4.738, 11.366], [0.517, 6.892, 7.862], [3.32, 1.67, 9.773], [4.95, 6.459, 12.434], [0.481, 6.482, 6.288], [0.49, 7.967, 5.503], [2.345, 2.781, 5.57], [3.814, 0.568, 5.71], [5.927, 8.914, 10.435], [1.596, 8.705, 9.584], [8.787, 4.63, 13.047], [2.765, 4.144, 6.425], [6.256, 7.944, 6.93], [7.866, 4.198, 10.462], [5.382, 8.052, 12.794], [8.501, 5.274, 8.167], [4.574, 1.649, 11.987], [6.557, 0.323, 5.593], [7.849, 10.387, 6.523], [6.42, 8.994, 11.982], [0.118, 9.235, 11.734], [1.267, 0.123, 5.398], [0.982, 2.764, 9.621], [5.297, 0.058, 7.881], [2.272, 2.344, 8.741], [1.971, 1.234, 7.611], [5.749, 4.013, 7.107], [7.004, 6.656, 6.312], [9.404, 8.216, 11.252], [9.692, 2.346, 23.926], [4.348, 0.634, 20.32], [6.897, 4.025, 20.679], [0.477, 5.774, 20.242], [9.686, 4.069, 20.395], [3.295, 4.094, 24.353], [1.852, 7.593, 22.831], [4.443, 5.843, 23.919], [2.915, 4.044, 18.815], [6.878, 5.71, 18.731], [3.806, 9.32, 18.708], [9.691, 5.845, 23.934], [5.692, 5.844, 22.334], [5.734, 0.593, 24.3], [0.291, 2.332, 20.236], [1.683, 4.114, 20.659], [8.543, 7.596, 24.361], [6.876, 2.396, 18.587], [8.546, 0.602, 24.361], [1.69, 0.597, 20.681], [8.544, 4.094, 24.356], [4.441, 9.34, 23.924], [0.404, 9.484, 20.245], [0.442, 9.338, 22.349], [9.162, 9.031, 19.34], [8.201, 4.16, 19.04], [9.358, 2.243, 18.647], [0.486, 4.096, 24.299], [6.85, 7.59, 20.652], [8.616, 0.354, 17.072], [1.621, 2.381, 18.767], [2.97, 9.342, 22.537], [9.414, 6.151, 19.02], [1.173, 9.909, 18.468], [3.422, 7.393, 18.121], [8.222, 2.346, 22.537], [0.486, 0.595, 24.299], [7.108, 7.595, 22.827], [5.536, 0.36, 16.756], [3.294, 7.593, 24.352], [9.693, 9.344, 23.936], [5.441, 5.738, 20.176], [8.221, 9.347, 22.55], [2.966, 5.844, 22.536], [8.211, 0.439, 19.12], [0.449, 2.344, 22.344], [4.32, 7.446, 20.171], [6.861, 0.608, 20.66], [0.44, 5.848, 22.347], [2.973, 2.342, 22.542], [5.735, 4.1, 24.299], [5.495, 2.323, 20.173], [3.295, 0.591, 24.355], [5.27, 9.299, 20.228], [7.699, 2.036, 15.283], [6.792, 9.224, 14.86], [4.341, 4.025, 20.411], [7.109, 0.596, 22.833], [1.228, 7.643, 20.667], [8.22, 5.846, 22.546], [5.734, 7.59, 24.295], [7.921, 7.508, 18.864], [7.106, 4.096, 22.827], [2.877, 0.675, 18.732], [4.441, 2.343, 23.932], [9.639, 0.649, 20.53], [5.695, 2.35, 22.349], [2.626, 0.697, 16.671], [0.485, 7.596, 24.309], [5.695, 9.339, 22.342], [1.857, 4.093, 22.826], [1.858, 0.592, 22.828], [2.326, 2.452, 15.332], [4.837, 7.85, 16.7], [5.614, 2.486, 16.539], [7.083, 6.006, 15.18], [1.992, 7.655, 16.743], [8.431, 10.53, 14.331], [7.669, 7.825, 16.934], [4.181, 2.377, 18.471], [9.038, 6.79, 14.454], [0.788, 5.734, 16.505], [1.748, 5.84, 18.691], [6.184, 9.13, 16.621], [8.602, 4.083, 16.999], [6.64, 9.37, 18.68], [1.013, 9.649, 16.295], [4.3, 5.58, 18.398], [0.105, 2.151, 15.703], [2.422, 4.12, 16.77], [9.037, 2.253, 16.601]]}, "run_times": ["melt and quench of 2 cells with the learned potential PET-MAD, 64 runs (163 atoms): 2,686 to 6,185 s each on 4 vCPUs (AMD EPYC).", "r²SCAN relaxation, 128 runs (163 atoms): 104 to 767 s each on 16 vCPUs (AMD EPYC, Intel Xeon).", "HSE06 single point, 4 runs (163 atoms): 394 to 766 s each on 16 vCPUs (AMD EPYC, Intel Xeon)."]}